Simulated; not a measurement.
{"formula": "BaPuO2N", "space_group": "P4/mmm", "property": "magnetic ground state among collinear orders", "method": {"name": "r²SCAN", "program": "dft", "known_error": "On compounds of Ce, Yb and the actinides in our tests, it told rightly whether a magnet has a net moment or is an antiferromagnet in 29 of 41, and gave moments to 30 of 43 that have no magnetic order."}, "notes": ["The moments are spins alone, and a site's is that within a sphere whose radius is about 0.4 of its atom's shortest bond.", "The values with spin–orbit coupling rest on a further run, with no atom moved and the spins started along c. All the others leave it out. A small change in an actinide's spin doesn't show that the coupling matters little.", "A partly filled 5f shell has several states in r²SCAN, and a calculation can end in one that is up to 0.1 eV per atom above the lowest, with another gap and another ranking of the magnetic orders.", "The moments on plutonium are the spins alone, without the orbital moment, which opposes the spin and is usually as large or larger. The real moments on plutonium, and their order, may be quite different, or they may vanish.", "r²SCAN puts the filled 5f levels of plutonium too high and the empty ones too low, so the real gap may be much wider than r²SCAN's, as it was by 1.5 to 2 eV in our tests of three dioxides.", "The ground state's two gaps alone don't show whether spin–orbit coupling has inverted the bands.", "With spin–orbit coupling a gap in r²SCAN is usually too narrow, unless the bands are inverted, so it needn't be nearer the real one than the gap without."], "caution": "Some of these results are doubtful; see the notes after them.", "values": {"magnetic_order": "ferrimagnetic", "kind_of_order_is_decided_in_this_method": true, "net_moment_μB_per_formula_unit": 0.0, "site_moments_μB": {"Pu": [2.95, -3.04], "O": [0.04, 0.0, -0.04]}, "with_spin_orbit": {"sizes_of_spin_moments_μB": {"Pu": 2.84}}, "without_it_on_the_same_k_points": {"sizes_of_spin_moments_μB": {"Pu": 2.99}}, "list_of_orders": [{"order": "the ground state's order (spins opposed in all of the Pu–Pu pairs at 4.19 Å and half at 4.40 Å)", "energy_meV_per_magnetic_atom": -217}, {"order": "spins opposed in all of the Pu–Pu pairs at 4.19 Å and none at 4.40 Å", "energy_meV_per_magnetic_atom": -75}, {"order": "spins opposed in none of the Pu–Pu pairs at 4.19 Å and half at 4.40 Å", "energy_meV_per_magnetic_atom": -56}, {"order": "parallel spins", "energy_meV_per_magnetic_atom": 0}, {"order": "spins opposed in all of the Pu–Pu pairs at 4.19 Å and all at 4.40 Å", "energy_meV_per_magnetic_atom": 25}]}, "structure": {"cell": {"a": 4.426, "c": 4.173}, "sites": [["Ba", "1a", 0, 0, 0], ["Pu", "1d", 0.5, 0.5, 0.5], ["O", "2e", 0, 0.5, 0.5], ["N", "1c", 0.5, 0.5, 0]], "relaxed_in": "r²SCAN", "starting_structure": "a calculated one from the Alexandria database"}, "ground_state": {"method": "r²SCAN", "program": "dft", "energy_above_hull_meV_per_atom": 51}, "notes_on_the_results": {"notes": ["By their coarse meshes of k-points, the list's energies can be several meV off.", "Spins are opposed in all of the Pu–Pu pairs at 4.17 Å and in half at 4.43 Å. The pairs that O or N bridges at over 140° are Pu–N–Pu at 4.17 Å (180°), all opposed; and Pu–O–Pu at 4.43 Å (180°), half opposed.", "This is the lowest state found from 11 collinear starts. The list's distances and energies, per Pu, are from rougher runs with fewer k-points, on the structure to which parallel spins first relaxed. With the two compared states relaxed and with the full k-points, this state lies 106 meV per Pu below parallel spins. The list leaves out further states, from +49 up. In the list, the states at −75, −56, 0 and +25 are metals.", "The starting structure's symmetry leaves electrons in a partly filled degenerate level, which this order's lower symmetry splits. Parallel spins weren't found with it split alike, so the difference between the two isn't a coupling of spins alone.", "Spin–orbit coupling, which the search of orders leaves out, splits an f shell's levels by itself, so the real crystal may gain nothing by distorting.", "In its magnetic order, a distortion strains the crystal by up to 0.4% and shifts atoms by up to 0.06 Å, which is averaged out in the structure that is given. Before that averaging, half of Pu has 2 N at 2.04 Å and half has 2 N at 2.14 Å."]}}